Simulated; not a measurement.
{"formula": "Sr2Bi2O2Te3", "space_group": "C2/m", "property": "large polarons", "method": {"name": "r²SCAN+rVV10, by Fröhlich's model and Feynman's solution of it, from the band masses, the Born charges and the vibrations at Γ, with the response to a field in r²SCAN", "program": "dft", "known_error": "In our tests on six simple semiconductors and halides, the electrons' coupling lay within 20% of the value that follows from measurements in five (listed by Devreese, arXiv:cond-mat/0004497) and was half of it in CuCl (whose measured phonon we took from memory), and holes, edges of d or f bands and compounds of Pb, Bi or Po weren't tested."}, "notes": ["Spin–orbit coupling is left out. Where an edge is made of the levels of Bi or Te, other than s levels, it can change that carrier's mass severalfold, and the other values change with the mass.", "Masses are in electron masses, at the polar phonons' energy from each band edge, and α is the Fröhlich coupling. The model leaves out short-range forces, which can trap a carrier whatever its α.", "Here k is in the reciprocal vectors of the cell that is given.", "The remaining notes are on the crystal's structure and ground state.", "Without spin–orbit coupling, the gap in r²SCAN+rVV10 of a compound of Pb, Bi or Po can be far wider than the real one, as it is in PbTe and Bi₂Te₃.", "With spin–orbit coupling a gap in r²SCAN+rVV10 is usually too narrow, so it needn't be nearer the real one than the gap without."], "caution": "Some of these results are doubtful; see the notes after them.", "structure": {"cell": {"a": 14.221, "b": 4.276, "c": 9.644, "beta": 121.12}, "sites": [["Sr", "4i", 0.1212, 0, 0.4098], ["Bi", "4i", 0.3101, 0, 0.8599], ["O", "4i", 0.3119, 0, 0.6419], ["Te", "2a", 0, 0, 0], ["Te", "4i", 0.3726, 0, 0.2793]], "relaxed_in": "r²SCAN+rVV10", "starting_structure": "a calculated one, made by putting other elements into a structure from the Materials Project or the Crystallography Open Database and relaxing it with the learned potential PET-OMat"}, "values": {"electron_frohlich_coupling": null, "electron_polaron_binding_meV": null, "electron_polaron_mass_m_e": null, "hole_frohlich_coupling": null, "hole_polaron_binding_meV": null, "hole_polaron_mass_m_e": null, "mean_longitudinal_polar_phonon_meV": 20}, "ground_state": {"method": "r²SCAN+rVV10", "program": "dft", "energy_above_hull_meV_per_atom": 0, "magnetic_order": "none"}, "notes_on_the_results": {"notes": ["ε∞ is 11.45 and ε₀ is 38.6, and 1/ε∞ − 1/ε₀, as a mean over directions, is 0.0622. The longitudinal polar modes that screen most lie between 11 and 60 meV. One mean stands for them only roughly.", "Electrons, at a point near k = (0.93, 0.31, 0.07): the conductivity mass is 0.34, and α uses ⟨√m⟩² = 0.41. Summed over the polar modes, α is 1.11, and with a mean phonon of 21 meV the length √(ħ/2mω) is 21.3 Å. The polaron is bound by 23.4 meV, and its mass is 0.43. With the band's anisotropy, the coupling is taken to add to the polaron's mass as α = 1.31 would in a round band. By direction and band, the masses run from about 0.19 to 1.7 or more, so one mass stands for them only roughly. None of these numbers for the electrons counts as a value, since in r²SCAN+rVV10 another valley at the zone-boundary point k = (0.5, 0.5, 0), or a flat stretch of the band, lies within 0.05 eV of their edge, and the model leaves that out.", "Holes, at the zone-boundary point k = (1, 0, 0): the conductivity mass is 0.40, and α uses ⟨√m⟩² = 0.45. Summed over the polar modes, α is 1.16, and with a mean phonon of 20 meV the length √(ħ/2mω) is 20.2 Å. The polaron is bound by 24.0 meV, and its mass is 0.50. With the band's anisotropy, the coupling is taken to add to the polaron's mass as α = 1.33 would in a round band. By direction and band, the masses run from about 0.20 to 0.91 or more, so one mass stands for them only roughly. None of these numbers for the holes counts as a value, since in r²SCAN+rVV10 another valley at a point near k = (0.01, 0.22, 0.48), or a flat stretch of the band, lies within 0.05 eV of their edge, and the model leaves that out.", "With so narrow a calculated gap, ε∞ and a light band's mass can be far off, and the polarons' values with them."]}, "run_times": {"this_property": ["r²SCAN+rVV10 finite-difference Γ-point phonons with their ground state (9 atoms, 108 k-points): 3.8 min on 16 vCPUs (Intel Xeon).", "r²SCAN DFPT permittivity and Born charges with their ground state (9 atoms, 108 k-points, 240-point k-mesh for the density and further k-points of its own for the field's response): 2.6 min on 16 vCPUs (AMD EPYC).", "r²SCAN+rVV10 single point with band energies, 2 runs (9 atoms, 48 k-points): 13 s (bands at 105 k-points) and 26 s (bands at 393 k-points) on 16 vCPUs (Intel Xeon).", "r²SCAN+rVV10 single point with band energies, 3 runs (9 atoms, 48 k-points): from 13 s (bands at 15 k-points) to 16 s (bands at 22 k-points) on 4 vCPUs (Intel Xeon), summing to 44 s.", "Together these used 1.9 vCPU-hours."]}}